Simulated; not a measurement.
{"film": "amorphous HfO₂", "guest": "W", "charge": "+5", "method": "Plane-wave PAW DFT in our DFT code, at Γ, in fixed periodic cells with one added atom of the guest. Many starts were proposed by a learned potential, and r²SCAN found every structure here, with a cutoff of 330 eV, coarse grids and a held total spin. Energies are single points at those structures, with a free spin and the program's search for lower electronic states, in r²SCAN, r²SCAN+rVV10 and PBEsol at 570 eV, and in HSE06 and DD-PBE0 at 510 eV. (The cutoffs are smooth, and the program's warnings quote their upper ends, 10% higher.) Another method may prefer another site, spin or path than r²SCAN's. DD-PBE0 is PBE0 with 1/ε∞ of exact exchange, here 0.23. A full shell with a wide gap was tested for a magnetic state only in r²SCAN. There is no spin–orbit coupling, and no thermal or zero-point term. A cell's highest filled and lowest empty Kohn–Sham levels are given where they lie at the guest, shifted for its images, which can put them outside the gap.", "cells": "The film is modelled by 6 periodic cells, with no surface, which were chosen from 12 for a low energy and a wide gap. First the learned potential PET-MAD-S 1.6 quenched them from the melt at a median rate of about 70 K/ps, with springs to keep hot anions from pairing. r²SCAN, in an earlier build of our DFT code, then aged each by keeping whichever of over 100 local disturbances lowered it, and r²SCAN+rVV10 relaxed it to zero stress. This record uses 4 of them.", "check_against_measurements": "This film and charge haven't been checked. In the method's main check, which it missed, singly charged ions' barriers in SiO₂ and As₂Se₃ were about a quarter too low. Six looser comparisons were from 56% too low to 31% too high, and four disputed or doubtful measurements were missed by factors of 2 to 9.", "known_errors": "Cells' barriers scatter by a median 21% of their mean. A missed chain leaves a barrier too high, and a missed site too low. Searched twice as hard from another seed, 11 barriers under 2.8 eV moved by a mean of 7% (37% at worst). Higher ones are usually too high: 11 moved by a mean of 12% (39% at worst), mostly downwards. The RPA, at r²SCAN's structures, differed from 113 full shells' barriers by a mean of 4%, and VASP's r²SCAN from 14 barriers by 1%. In cells four times as large, 9 barriers at charge +1 moved by a mean of 1.4%, and 3 other saddles weren't found again. Real films have rarer and deeper traps, and other defects, than a few small cells do.", "film_alone": {"atoms_in_a_cell": {"Hf": 36, "O": 72}, "density_g_per_cm3": 9.71, "r²SCAN_permittivity_at_Γ_as_a_median_of_three_cells": {"static": 19.0, "optical": 4.43}, "gap_at_Γ_eV": {"r²SCAN": 4.46, "r²SCAN+rVV10": 4.43, "PBEsol": 3.91, "HSE06": 5.57, "DD-PBE0": 6.14}}, "definitions": "A cell's barrier is the highest top on the lowest chain of hops found that takes the guest from its lowest site to a site at least 10 Å away, and counts from the lowest site. The search, in r²SCAN, pulled the guest from the low sites in many directions, ran elastic bands between some of them, converged the saddles that mattered, and relaxed to both sides of each. The other methods were run only at the first site and r²SCAN's one or two highest tops, so they can miss their own highest. It's that atom's own barrier, with no field and no other defect. The charge is the whole cell's, and the barrier has no correction for its images. The film's strain energy is that of its atoms as they stand, with the guest taken away, over the untouched film. Its lasting change compares the last site with the first, each emptied and relaxed. Two of the film's atoms count as bonded up to 0.33 Å over their covalent radii's sum, unless both are Si, Ge, B or P and they share two or more N, O or C neighbours. A bond is listed as broken or made only if their distance also changes by over 0.5 Å, and a metal's contacts with metals, Si or Ge aren't listed.", "this_charge's_mean_energy_over_the_stablest_at_mid-gap_eV": {"r²SCAN": 0.0, "HSE06": 0.0}, "methods_spread_percent_of_r²SCAN's": 9, "methods_agree_on_the_cells'_order": true, "rates": {"about": "log₁₀ of the rate a second of such a move, from each method's mean barrier, with an assumed prefactor of 10¹³ a second, no field, and the film and the charge unchanged. An error of 0.2 eV is 1.5 powers of ten at 400 °C.", "100 °C": {"r²SCAN": -68.0, "r²SCAN+rVV10": -68.3, "PBEsol": -62.2, "HSE06": -69.3, "DD-PBE0": -69.4, "r²SCAN's_slowest_and_fastest_cells": [-92.0, -46.6]}, "400 °C": {"r²SCAN": -31.9, "r²SCAN+rVV10": -32.1, "PBEsol": -28.7, "HSE06": -32.6, "DD-PBE0": -32.7, "r²SCAN's_slowest_and_fastest_cells": [-45.2, -20.1]}}, "by_cell": {"cell 2": {"search": "134 pulls and 6 bands met 132 sites and 4 converged saddles, in 7,944 force calls, of which the last 5,248 gained little or nothing.", "barrier_eV": {"r²SCAN+rVV10": 7.79, "PBEsol": 7.08, "HSE06": 7.88, "DD-PBE0": 7.91}, "r²SCAN": {"lowest_site": {"film's_bonds_changed": {"broken": {"Hf–O": 16}, "made": {"Hf–O": 17}}, "neighbours_Å": "O 1.85, O 1.90, O 1.91, O 1.95, O 2.09, O 2.12", "guest's_Bader_charge_e": 2.83, "cell's_moment_μB": 1.0, "guest's_Hirshfeld_moment_μB": 0.69, "highest_filled_level": {"over_the_film's_valence_edge_eV": 1.45, "share_on_the_guest": 0.55}, "lowest_empty_level": {"over_the_film's_valence_edge_eV": 2.72, "share_on_the_guest": 0.53}, "film's_strain_energy_eV": 12.59}, "highest_top": {"distance_from_the_lowest_site_Å": 7.6, "film's_bonds_changed_since_then": {"broken": {"Hf–O": 22}, "made": {"Hf–O": 20}}, "neighbours_Å": "O 1.78, O 1.90, O 1.93, O 1.96, O 1.97", "guest's_Bader_charge_e": 2.61, "cell's_moment_μB": 1.0, "guest's_Hirshfeld_moment_μB": 0.56, "highest_filled_level": {"over_the_film's_valence_edge_eV": 0.67, "share_on_the_guest": 0.43}, "lowest_empty_level": {"over_the_film's_valence_edge_eV": 1.92, "share_on_the_guest": 0.41}, "film's_strain_energy_eV": 15.64, "atoms_within_3.6_Å_of_the_guest_xyz": "O -0.41 0.07 1.73; O 1.50 0.27 -1.13; O -1.69 -0.09 -0.92; O 0.70 -1.66 0.76; O -0.04 1.96 0.25; Hf -1.41 -2.39 -0.67; Hf 1.54 -0.48 2.41; O 0.47 -2.45 -1.52; Hf -1.62 2.29 -1.07; O 2.73 0.84 1.10; O -0.14 1.89 -2.49; O -1.59 -2.40 1.45; Hf 1.62 2.50 1.35; Hf 2.12 -2.79 -0.16; Hf 1.33 0.64 -3.23; O 0.84 1.59 3.07"}, "hops": [{"top_eV": 5.69, "top_is": "the highest point of a pull or a band, as no saddle converged", "neighbours_at_the_top_Å": "O 1.79, O 1.93, O 1.97, O 1.98, O 2.07, O 2.34, O 2.37", "next_site_eV": 0.86, "neighbours_there_Å": "O 1.78, O 1.90, O 1.93, O 1.99, O 2.06, O 2.22", "guest_moves_Å": 2.2, "film's_largest_move_Å": 2.4, "lesser_sites_passed": 2}, {"top_eV": 3.4, "neighbours_at_the_top_Å": "O 1.77, O 1.83, O 1.95, O 2.05, O 2.12, O 2.43, O 2.71", "next_site_eV": 2.66, "guest_moves_Å": 1.1, "film's_largest_move_Å": 1.6, "lesser_sites_passed": 1}, {"top_eV": 5.25, "top_is": "the highest point of a pull or a band, as no saddle converged", "neighbours_at_the_top_Å": "O 1.79, O 1.85, O 1.89, O 1.98, O 2.06, O 2.83", "next_site_eV": 3.8, "neighbours_there_Å": "O 1.80, O 1.81, O 1.91, O 1.99, O 1.99", "guest_moves_Å": 1.7, "film's_largest_move_Å": 2.5, "lesser_sites_passed": 3}, {"top_eV": 6.25, "neighbours_at_the_top_Å": "O 1.77, O 1.87, O 1.91, O 2.03, O 2.15, O 2.59, O 2.69", "next_site_eV": 2.27, "guest_moves_Å": 2.8, "film's_largest_move_Å": 1.1}, {"neighbours_at_the_top_Å": "O 1.78, O 1.90, O 1.93, O 1.96, O 1.97", "next_site_eV": 4.66, "neighbours_there_Å": "O 1.80, O 1.94, O 1.96, O 2.01, O 2.05, O 2.18, O 2.54", "guest_moves_Å": 3.0, "film's_largest_move_Å": 3.2, "lesser_sites_passed": 2}, {"top_eV": 5.9, "top_is": "the highest point of a pull or a band, as no saddle converged", "next_site_eV": 3.83, "neighbours_there_Å": "O 1.85, O 1.89, O 1.95, O 2.01, O 2.18, O 2.20, O 2.27", "guest_moves_Å": 2.5, "film's_largest_move_Å": 2.3, "lesser_sites_passed": 2}], "film's_bonds_changed_at_the_end": {"broken": {"Hf–O": 38}, "made": {"Hf–O": 38}}, "lasting_change_in_the_film_eV": 0.25}}, "cell 3": {"search": "294 pulls and 15 bands met 276 sites and 7 converged saddles, in 18,468 force calls, of which the last 1,629 gained little or nothing.", "barrier_eV": {"r²SCAN": 5.33, "r²SCAN+rVV10": 5.33, "PBEsol": 4.88, "HSE06": 5.38, "DD-PBE0": 5.4}, "r²SCAN": {"lowest_site": {"film's_bonds_changed": {"broken": {"Hf–O": 72}, "made": {"Hf–O": 70}}, "neighbours_Å": "O 1.84, O 1.95, O 1.97, O 1.99, O 2.07, O 2.22, O 2.75", "guest's_Bader_charge_e": 2.72, "cell's_moment_μB": 1.0, "guest's_Hirshfeld_moment_μB": 0.71, "highest_filled_level": {"over_the_film's_valence_edge_eV": 1.44, "share_on_the_guest": 0.56}, "lowest_empty_level": {"over_the_film's_valence_edge_eV": 2.84, "share_on_the_guest": 0.48}, "film's_strain_energy_eV": 11.66}, "highest_top": {"distance_from_the_lowest_site_Å": 6.2, "film's_bonds_changed_since_then": {"broken": {"Hf–O": 32}, "made": {"Hf–O": 27}}, "neighbours_Å": "O 1.86, O 1.90, O 2.01, O 2.01, O 2.09, O 2.11", "guest's_Bader_charge_e": 2.71, "cell's_moment_μB": 1.0, "guest's_Hirshfeld_moment_μB": 0.62, "highest_filled_level": {"over_the_film's_valence_edge_eV": 1.06, "share_on_the_guest": 0.48}, "lowest_empty_level": {"over_the_film's_valence_edge_eV": 2.41, "share_on_the_guest": 0.45}, "film's_strain_energy_eV": 16.28, "atoms_within_3.6_Å_of_the_guest_xyz": "O 0.48 -1.50 1.00; O -0.51 -1.36 -1.22; O 1.94 0.50 -0.05; O -1.75 0.82 -0.54; O 0.23 1.05 -1.79; O -0.16 1.09 1.80; Hf -2.21 1.23 1.39; O -2.53 -1.92 0.25; O -1.94 -0.69 2.45; Hf -2.80 -0.80 -1.39; Hf 2.70 -1.70 -0.63; Hf -1.02 -2.87 1.43; O 0.19 3.37 -0.22; O 2.06 -1.00 -2.51; Hf 2.64 0.37 2.23; Hf 2.19 0.96 -2.55; Hf 2.10 2.83 -0.17; O 2.11 2.28 1.76"}, "hops": [{"top_eV": 5.05, "top_is": "the highest point of a pull or a band, as no saddle converged", "neighbours_at_the_top_Å": "O 1.87, O 1.90, O 1.90, O 1.98, O 2.02, O 2.71, O 2.71", "next_site_eV": 1.24, "neighbours_there_Å": "O 1.89, O 1.93, O 1.97, O 1.97, O 2.00, O 2.10", "guest_moves_Å": 1.3, "film's_largest_move_Å": 2.3, "lesser_sites_passed": 2}, {"top_eV": 4.83, "top_is": "the highest point of a pull or a band, as no saddle converged", "neighbours_at_the_top_Å": "O 1.84, O 1.85, O 1.97, O 1.98, O 2.03, O 2.58, O 2.83", "next_site_eV": 0.24, "neighbours_there_Å": "O 1.81, O 1.94, O 1.97, O 2.04, O 2.06, O 2.11", "guest_moves_Å": 2.0, "film's_largest_move_Å": 3.5}, {"top_eV": 4.81, "top_is": "the highest point of a pull or a band, as no saddle converged", "neighbours_at_the_top_Å": "O 1.79, O 1.85, O 1.85, O 1.88", "next_site_eV": 1.91, "neighbours_there_Å": "O 1.88, O 1.88, O 1.98, O 2.01, O 2.04, O 2.22, O 2.32", "guest_moves_Å": 2.7, "film's_largest_move_Å": 1.9, "lesser_sites_passed": 1}, {"top_eV": 3.15, "neighbours_at_the_top_Å": "O 1.76, O 1.94, O 1.95, O 2.01, O 2.25, O 2.34, O 2.66, O 2.79", "next_site_eV": 2.16, "neighbours_there_Å": "O 1.88, O 1.98, O 1.98, O 2.03, O 2.12, O 2.12, O 2.40, O 2.84", "guest_moves_Å": 0.4, "film's_largest_move_Å": 2.2, "lesser_sites_passed": 2}, {"top_eV": 5.33, "top_is": "the highest point of a pull or a band, as no saddle converged", "neighbours_at_the_top_Å": "O 1.86, O 1.90, O 2.01, O 2.01, O 2.09, O 2.11", "next_site_eV": 2.9, "neighbours_there_Å": "O 1.77, O 1.77, O 1.96, O 2.03, O 2.29", "guest_moves_Å": 4.2, "film's_largest_move_Å": 2.4, "lesser_sites_passed": 2}, {"top_eV": 4.33, "neighbours_at_the_top_Å": "O 1.74, O 1.89, O 1.97, O 1.97, O 2.48, O 2.55, O 2.75", "next_site_eV": 3.37, "neighbours_there_Å": "O 1.75, O 1.95, O 1.95, O 1.96, O 2.12", "guest_moves_Å": 1.3, "film's_largest_move_Å": 2.1, "lesser_sites_passed": 2}], "film's_bonds_changed_at_the_end": {"broken": {"Hf–O": 36}, "made": {"Hf–O": 34}}, "lasting_change_in_the_film_eV": 1.0}}, "cell 4": {"search": "668 pulls and 30 bands met 541 sites and 43 converged saddles, in 42,120 force calls, of which the last 4,915 gained little or nothing. It had gone on from a lower site that was found after it first ended.", "barrier_eV": {"r²SCAN": 4.42, "r²SCAN+rVV10": 4.41, "PBEsol": 4.32, "HSE06": 4.67, "DD-PBE0": 4.58}, "r²SCAN": {"lowest_site": {"film's_bonds_changed": {"broken": {"Hf–O": 32}, "made": {"Hf–O": 31}}, "neighbours_Å": "O 1.79, O 1.91, O 1.93, O 1.96, O 1.96, O 2.67", "guest's_Bader_charge_e": 2.77, "cell's_moment_μB": 1.0, "guest's_Hirshfeld_moment_μB": 0.68, "highest_filled_level": {"over_the_film's_valence_edge_eV": 1.58, "share_on_the_guest": 0.54}, "lowest_empty_level": {"over_the_film's_valence_edge_eV": 2.91, "share_on_the_guest": 0.51}, "film's_strain_energy_eV": 11.15}, "highest_top": {"distance_from_the_lowest_site_Å": 5.6, "film's_bonds_changed_since_then": {"broken": {"Hf–O": 21}, "made": {"Hf–O": 21}}, "neighbours_Å": "O 1.81, O 1.82, O 1.91, O 1.94, O 2.17", "guest's_Bader_charge_e": 2.69, "cell's_moment_μB": 1.0, "guest's_Hirshfeld_moment_μB": 0.61, "highest_filled_level": {"over_the_film's_valence_edge_eV": 0.79, "share_on_the_guest": 0.47}, "lowest_empty_level": {"over_the_film's_valence_edge_eV": 2.28, "share_on_the_guest": 0.46}, "film's_strain_energy_eV": 15.59, "atoms_within_3.6_Å_of_the_guest_xyz": "O -1.72 -0.49 -0.23; O -0.23 1.05 1.46; O 1.78 -0.47 0.50; O 0.64 0.69 -1.70; O 0.24 -2.02 -0.76; Hf -0.05 2.76 -1.40; O -2.01 -1.99 1.60; Hf -1.63 -2.85 -0.17; O -1.67 1.72 -2.31; Hf 1.97 -2.65 0.49; O -0.98 3.18 0.34; Hf 2.62 0.32 -2.38; O 1.45 3.29 -0.19"}, "hops": [{"top_eV": 3.46, "neighbours_at_the_top_Å": "O 1.77, O 1.91, O 1.92, O 1.93, O 2.31", "next_site_eV": 1.78, "guest_moves_Å": 4.8, "film's_largest_move_Å": 3.0, "lesser_sites_passed": 10}, {"top_eV": 4.42, "neighbours_at_the_top_Å": "O 1.81, O 1.82, O 1.91, O 1.94, O 2.17", "next_site_eV": 3.06, "neighbours_there_Å": "O 1.92, O 2.04, O 2.06, O 2.06, O 2.10, O 2.12, O 2.21", "guest_moves_Å": 2.2, "film's_largest_move_Å": 2.2, "lesser_sites_passed": 6}, {"top_eV": 4.07, "neighbours_at_the_top_Å": "O 1.87, O 1.90, O 1.90, O 1.97, O 2.05, O 2.62", "next_site_eV": 0.34, "guest_moves_Å": 0.4, "film's_largest_move_Å": 1.6, "lesser_sites_passed": 5}, {"top_eV": 2.18, "top_is": "a site with next to no barrier beside it", "neighbours_at_the_top_Å": "O 1.82, O 1.90, O 1.95, O 1.97, O 2.12, O 2.36", "next_site_eV": 0.68, "guest_moves_Å": 0.4, "film's_largest_move_Å": 0.9, "lesser_sites_passed": 1}, {"top_eV": 4.09, "top_is": "the highest point of a pull or a band, as no saddle converged", "next_site_eV": 1.41, "neighbours_there_Å": "O 1.80, O 1.92, O 1.99, O 1.99, O 2.12, O 2.13", "guest_moves_Å": 3.0, "film's_largest_move_Å": 2.1}, {"top_eV": 4.3, "top_is": "the highest point of a pull or a band, as no saddle converged", "neighbours_at_the_top_Å": "O 1.81, O 1.81, O 1.83, O 2.00, O 2.74", "next_site_eV": 3.27, "neighbours_there_Å": "O 1.86, O 1.87, O 1.89, O 2.03, O 2.06", "guest_moves_Å": 3.3, "film's_largest_move_Å": 2.1}], "film's_bonds_changed_at_the_end": {"broken": {"Hf–O": 36}, "made": {"Hf–O": 37}}, "lasting_change_in_the_film_eV": -1.11}}}, "doubts": ["Some of these results are doubtful; see the notes after them."], "notes_on_the_results": {"doubts": ["The highest top in cell 1 is the highest point of a pull or a band, as no saddle converged, so it's rough, and more often too high than too low.", "The highest top in cell 3 is the highest point of a pull or a band, as no saddle converged, so it's rough, and more often too high than too low.", "The search in cell 3 was still finding lower chains or sites near its end.", "In the single step over the highest top in cell 4, one of the film's atoms moves 2.4 Å, and the guest only 0.2 Å. That may be what frees the guest, or a lower chain may avoid it."]}, "run_times": ["further relaxations at one charge, in r²SCAN at the searches' cutoff, in our DFT code, 4 runs (109 atoms): 143 to 202 s each on one H100.", "a stretch of the search for hops, in r²SCAN at the searches' cutoff, in our DFT code, 14 runs (109 atoms): 807 to 4,256 s each on one H100.", "searches for saddles and their ends with a learned potential, and not DFT, 10 runs (109 atoms): 379 to 1,251 s each on one shared H100.", "saddles from proposed paths, in r²SCAN at the searches' cutoff, in our DFT code (109 atoms): 253 s on one H100.", "bands that could complete a lower chain, in r²SCAN at the searches' cutoff, in our DFT code, 4 runs (109 atoms): 97 to 165 s each on one H100.", "single points in r²SCAN, with the search for lower states, in our DFT code, 17 runs (108 to 109 atoms): 147 to 1,260 s each on 8 vCPUs (AMD EPYC 9755).", "single points in r²SCAN, then r²SCAN+rVV10, then PBEsol, with the search for lower states, in our DFT code, 9 runs (109 atoms): 270 to 580 s each on 8 vCPUs (AMD EPYC 9755).", "single points in HSE06, then DD-PBE0, with the search for lower states, in our DFT code, 9 runs (109 atoms): 33 to 46 s each on one H100.", "relaxations of the film with the guest taken out, in r²SCAN at the searches' cutoff, in our DFT code, 5 runs (108 atoms): 411 to 902 s each on 4 vCPUs (AMD EPYC 9755)."]}